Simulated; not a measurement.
{"formula": "La2MoC2", "space_group": "P4_2/mnm", "property": "optical response and colour of a metal", "method": {"name": "r²SCAN", "program": "dft", "known_error": "In our tests on 21 metals, its reflectance near 633 nm missed the measured one by 4 percentage points in the median, but by 19 to 28 in copper, TiN and AuAl₂, and in an earlier test by 38 in VN."}, "notes": ["The spectrum is that of independent particles, without local fields or spin–orbit coupling. The free electrons' damping isn't calculated, but taken as 0.1 eV. The transitions between bands are smeared by 0.1 eV, and their lifetimes, which would smooth peaks and dips, are left out.", "A reflectance is a flat surface's at normal incidence, and the colour is that of its mirror reflection in daylight. They and ε are means over polarisations. The film is free-standing and has that mean ε, and the sunlight is AM1.5G. The sphere is far smaller than the wavelength, and a value for a range is a mean over photon energy.", "r²SCAN misplaces the f levels of La, so the transitions from or to them are unreliable.", "The lowest plasmon is taken as the first energy at which ε₁ rises through zero with an ε₂ under 2, or under 5 if that zero is sharp. The strongest peak of energy loss can lie far higher. Over 8 eV ε₁ often grazes zero, so the plasmon can be many eV wide, and another zero could have counted. Its energy hasn't been tested against measurement."], "structure": {"cell": {"a": 5.834, "c": 10.709}, "sites": [["La", "8j", 0.1933, 0.1933, 0.3447], ["Mo", "4f", 0.1756, 0.1756, 0], ["C", "4c", 0, 0.5, 0], ["C", "4e", 0, 0, 0.138]], "relaxed_in": "r²SCAN", "starting_structure": "a guess, made by putting other elements into another crystal's structure, and relaxing or resizing it with learned potentials"}, "values": {"unscreened_plasma_energy_of_free_electrons_eV": 2.3, "least_unscreened_plasma_energy_over_polarisations_eV": 0.99, "polarisation_of_plasmon_and_onset": "across c", "lowest_plasmon_eV": 14.14, "interband_onset_eV": null, "reflectance_percent": {"450 nm": 46, "550 nm": 51, "633 nm": 52, "650 nm": 52}, "permittivity_at_633_nm": {"ε1": 3.5, "ε2": 21}, "interband_ε2": {"0.5 eV": 35, "0.75 eV": 35, "1 eV": 38, "1.25 eV": 28, "1.5 eV": 23, "2 eV": 20, "3 eV": 13, "5 eV": 9.4}, "colour_CIELAB": {"L*": 76, "a*": 0, "b*": 4, "C*": 5}, "sunlight_absorbed_by_an_opaque_piece_percent": 47, "daylight_through_a_10_nm_film_percent": 24, "width_of_hyperbolic_range_eV": 0.0, "absorption_of_a_small_sphere_in_water_um2_per_um3": {"400 to 700 nm": 15, "700 to 1350 nm": 4.9}, "mean_interband_ε2_from_800_to_2500_nm": 31}, "ground_state": {"method": "r²SCAN", "program": "dft", "energy_above_hull_meV_per_atom": 0, "magnetic_order": "none"}, "notes_on_the_results": {"notes": ["The free electrons' plasma energy is 2.30 eV (2.7 across c and 1.0 along c). The plasmon is given for light polarised across c, where the crystal conducts best. That polarisation's ε₁ first rises through zero at 0.55 eV, but with an ε₂ of 29 that is too damped to count as a plasmon. The lowest zero that is sharp, or has little loss, is the plasmon at 14.14 eV.", "Up to 8 eV, the mean ε₂ of the transitions between bands has a local peak of 41 at 0.9 eV. For light polarised across c, the ε₂ of the transitions between bands is already over 1 at 0.3 eV, the lowest energy that is looked at, so no onset is given. A clear window, in which it stays under 1 just above the plasmon, is looked for only where the plasmon lies under 5 eV.", "The absorption of a small sphere of it in water has no strong, clear peak between 0.5 and 5 eV, but rises to 52 μm² per μm³ by 5 eV. The sphere's plasmon needs ε₁ near −3.5 and a small ε₂.", "From 3.33 eV to 3.75 eV, ε₁ is negative for one polarisation and positive for another, and that is the widest of several such stretches. But to count as hyperbolic it has to be larger in size than ε₂ in both, and no such range is 0.05 eV wide. Within that stretch it comes nearest at 3.64 eV, where ε is −0.20 + 11i across c and 3.7 + 8.9i along c."]}, "run_times": {"this_property": ["r²SCAN single point with independent-particle optics (20 atoms, 192 k-points, 48-point k-mesh for the optics, 313 bands, k·p interpolation between the k-points): 3.6 min on 4 vCPUs (AMD EPYC)."]}}